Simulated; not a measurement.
{"formula": "MgZn3Se4", "space_group": "P-43m", "property": "self-trapping of a carrier as a small polaron", "of": {"carrier": "hole"}, "method": {"name": "r²SCAN supercell at one k-point, searched from several distortions in PBEsol, with the carrier's self-interaction avoided by taking its energy from an orbital of the distorted, neutral cell and its forces from a run with a twentieth of it, and corrected for the cell's size", "program": "VASP 6.6.1, with our DFT code for the permittivities, and pydefect 0.10.1 for the correction", "known_error": "In 34 cases in oxides and halides, of which only three were free holes, it agreed with measurement on whether a carrier traps itself."}, "notes": ["The remaining notes are on the crystal's structure and ground state.", "The gap in r²SCAN is typically 20 to 30% too narrow, by our tests."], "caution": "Some of these results are doubtful; see the notes after them.", "structure": {"cell": {"a": 5.738}, "sites": [["Mg", "1a", 0, 0, 0], ["Zn", "3c", 0, 0.5, 0.5], ["Se", "4e", 0.2562, 0.2562, 0.2562]], "relaxed_in": "r²SCAN", "starting_structure": "an ordered model of a disordered alloy, made by putting other elements into a structure from the Materials Project or the Crystallography Open Database and relaxing it with the learned potential PET-OMat"}, "values": {"trapping_energy_eV": 0.0}, "ground_state": {"method": "r²SCAN", "program": "our DFT code", "energy_above_hull_meV_per_atom": 14, "magnetic_order": "none"}, "notes_on_the_results": {"notes": ["The supercell has 48 atoms, and its images lie 9.9 Å apart. In that cell, at one mean-value k-point, away from Γ, VASP relaxed three starting distortions with PBEsol, in which none bound the hole, and then the likeliest that hadn't stayed localised with r²SCAN. In r²SCAN, at that k-point, the undistorted cell's highest filled orbital is 83% on Se and 16% on Zn, counting only what lies within spheres about the atoms.", "No self-trapped hole was found. Held on a single Se (one with 1 Mg and 3 Zn neighbours), it costs 0.47 eV more than a free hole at the valence-band top, and is on the verge of spreading out. So the trapping energy is given as 0. A large polaron, wider than the cell, isn't ruled out.", "A starting distortion around a single atom was calculated for Se, and for no other element. The valence-band top is mixed with Zn's 3d levels, which r²SCAN puts too high. That favours a free hole, so a hole that would trap itself may have been missed.", "Another form of this crystal is 2 meV per atom lower, so this one may be unstable to a distortion that this supercell can't hold."]}, "run_times": {"this_property": ["Our DFT code, r²SCAN single point (8 atoms, 54 k-points): 3 s on 4 vCPUs (AMD EPYC 9R45).", "Our DFT code, r²SCAN DFPT Γ-point phonons, permittivity and Born charges with their ground state (8 atoms, 5×5×5 k-mesh, further k-points of its own for the field's response): 76 s on 4 vCPUs (Intel Xeon 6975P-C).", "pydefect, finite-size charge corrections, 3 runs: 2 s each on 4 vCPUs (Intel Xeon), summing to 6 s."]}}